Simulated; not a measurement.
{"formula": "Ba4GeP4", "space_group": "P4_2/nmc", "property": "effective masses", "method": {"name": "r²SCAN+rVV10 without spin–orbit coupling or phonons, as the bare bands' conductivity masses, averaged over each edge's carriers at 300 K", "program": "The DFT code and BoltzTraP2 26.3.1"}, "notes": ["A carrier's mass is the harmonic mean over directions.", "The distance to the next band is the least at one k-point, among the states within 0.1 eV of the edge.", "Spin–orbit coupling splits a degenerate valence top, and can make the holes' density-of-states mass lighter.", "Coordinates of k are in the reciprocal axes of the conventional cell."], "caution": "Some of these results are doubtful; see the notes after them.", "structure": {"origin_choice": 2, "cell": {"a": 9.17, "c": 6.686}, "sites": [["Ba", "8g", 0.25, 0.019, 0.5682], ["Ge", "2a", 0.75, 0.25, 0.75], ["P", "8g", 0.25, 0.5322, 0.0547]], "relaxed_in": "r²SCAN+rVV10", "starting_structure": "a calculated one from the Alexandria database"}, "values": {"electron_mass_mₑ": 0.61, "electron_masses_by_direction_mₑ": {"in the ab plane": 0.54, "along c": 0.81}, "electron_density_of_states_mass_mₑ": 0.91, "effective_density_of_conduction_states_at_300_K_per_cm3": 2.2e+19, "conduction_bottom_at": "near k = (0, 0, 0.25)", "distance_to_the_next_conduction_band_eV": 0.4, "hole_mass_mₑ": 0.97, "hole_masses_by_direction_mₑ": {"in the ab plane": 0.78, "along c": 1.9}, "hole_density_of_states_mass_mₑ": 1.5, "effective_density_of_valence_states_at_300_K_per_cm3": 4.7e+19, "valence_top_at": "Γ", "distance_to_the_next_valence_band_eV": 0.0}, "ground_state": {"method": "r²SCAN+rVV10", "program": "dft", "energy_above_hull_meV_per_atom": 31, "magnetic_order": "none"}, "notes_on_the_results": {"notes": ["Two bands meet at the valence top, to within 5 meV.", "The gap of these bands, 0.55 eV, is well under HSE06's with spin–orbit coupling, 0.96, so their edges may be other states than the real ones, or have other shapes.", "The remaining notes are on the crystal's structure and ground state.", "The crystal lies 31 meV per atom above another structure of this formula, one from the Materials Project in space group P-43n.", "At its size, the gap in r²SCAN+rVV10 is typically 20 to 40% too narrow, by our tests, and can be under half the real one."], "on_the_method": {"known_error": "These bands' gap is far from HSE06's, which our tests don't cover, and a light band's mass can then be off by a factor of two or more."}}, "run_times": {"this_property": ["r²SCAN+rVV10 single point with band energies, 6 runs (18 atoms, 54 k-points): from 11 s (bands at 18 k-points) to 47 s (bands at 320 k-points) on 16 vCPUs (AMD EPYC), summing to 2.9 min.", "r²SCAN+rVV10 single point with band energies (18 atoms, 54 k-points, bands at 1 k-point): 15 s on 4 vCPUs (AMD EPYC).", "BoltzTraP2, band interpolation and Boltzmann transport (18 atoms, 9 bands, 360 irreducible k-points): 7 s on 4 vCPUs (Intel Xeon).", "Together these used 48 vCPU-minutes."]}}